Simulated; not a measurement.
{"formula": "HfS2", "space_group": "Fd-3m", "property": "point defect", "of": {"defect": "S vacancy"}, "method": {"name": "DD-RSH-CAM supercell at one k-point, with the atoms held where r²SCAN left them after a search in PBEsol, and corrected for its size", "program": "VASP 6.6.1, with our DFT code for the band gap and the permittivities, and pydefect 0.10.1 for the correction", "known_error": "Seven anion vacancies' levels were 0.2 eV from measured ones on average."}, "notes": ["Charges from +2 to 0 were calculated, in a supercell of 48 atoms whose images lie 10.4 Å apart. There, at one mean-value k-point, away from Γ, VASP relaxed five defect structures with PBEsol, and then, with r²SCAN, the best at each charge that the defect held. A relaxation stops, often at its first step in the second functional, once it is predicted to gain under 4 meV more in the first or 8 meV in the second, and that gain is counted. One that runs out of steps may have up to 50 meV left. The size correction (after Kumagai and Oba) uses a static permittivity of 34.", "A shallow level's depth isn't the hybrid's own, since the model takes its mass and permittivity from the study in r²SCAN."], "caution": "Some of these results are doubtful; see the notes after them.", "structure": {"origin_choice": 2, "cell": {"a": 10.359}, "sites": [["Hf", "16c", 0, 0, 0], ["S", "32e", 0.246, 0.246, 0.246]], "relaxed_in": "r²SCAN", "starting_structure": "a calculated one from the Alexandria database"}, "values": {"host_band_gap_eV": 1.67, "stable_charges": [2, 1, 0], "further_charges_may_be_stable": true, "transition_levels": [{"charges": "+2/+1", "above_valence_band_eV": 1.65, "below_conduction_band_eV": 0.02, "kind": "shallow donor"}, {"charges": "+1/0", "above_valence_band_eV": 1.67, "below_conduction_band_eV": 0.0, "kind": "shallow donor"}]}, "ground_state": {"method": "r²SCAN", "program": "our DFT code", "energy_above_hull_meV_per_atom": 9, "magnetic_order": "none"}, "notes_on_the_results": {"notes": ["VASP then ran DD-RSH-CAM on two of the defect's structures and on the perfect cell, with the atoms held. Those are the states that were stable in r²SCAN or might become so, and the hybrid hasn't tested any other charge. The valence-band top is the perfect cell's highest level, moved by r²SCAN's step from its k-point to the true top, and the gap of 1.7 eV is DD-RSH-CAM's by our DFT code. These values leave out spin–orbit coupling, which narrows the ground state's gap by 0.05 eV. DD-RSH-CAM's share of exact exchange falls from 100% at short range to 14% at long range, which is the inverse of the crystal's electronic permittivity, and is half way between at 0.4 Å. Where a band edge is made of d levels whose shell isn't full, DD-RSH-CAM's gap can be far too wide: by 1 to 3 eV in the monoxides from MnO to NiO (Liu et al., 2020, J. Phys.: Condens. Matter 32, 015502). In our tests it is 0.7 eV too wide in TiO₂, whose shell is empty, and in LiCoO₂, whose cobalt has no moment, it is 6.5 eV where HSE06 gives 4.2.", "As the Fermi level rises through the gap, the defect's charge goes from +2 to +1, then 0. (+2/+1) is shallow: no deeper state of its electron was found, and a hydrogen-like model with a calculated band mass of 0.37 free-electron masses binds it by roughly 0.017 eV. (+1/0) is shallow: no deeper state of its electron was found, and a hydrogen-like model with a calculated band mass of 0.37 free-electron masses binds it by under 0.01 eV. No negative state was found to be stable in the gap.", "Counting from the valence-band top, the study from r²SCAN's energies, in HSE06's gap of 1.4 eV, has (+2/+1) shallow, about 0.017 eV from the conduction-band bottom by a hydrogen-like model; (+1/0) shallow, under 0.01 eV from the conduction-band bottom by a hydrogen-like model.", "At a charge of +2, its 3 nearest Hf (at first 2.55 Å away) move about 0.35 Å outwards.", "In DD-RSH-CAM some of the charge is in a band at a charge of +1, so that state is left out.", "No run was made at a negative charge, since the search stops where PBEsol shows no level of the defect's own for more electrons, so such a state isn't ruled out.", "These further numbers aren't settled. A state at a charge of +1 isn't counted, since some of the charge is in a band. If it is counted, then by DD-RSH-CAM's own states, at +2 and +1, (+2/+1) lies 0.10 eV inside the conduction band. The energy of so spread an electron depends on the cell. At its one k-point, the perfect crystal's lowest empty level lies 0.51 eV above the conduction-band bottom, and the electron gains up to 0.24 eV by exchange with itself.", "The remaining notes are on the crystal's structure and ground state.", "The crystal lies 9 meV per atom above another structure of this formula, one from the Materials Project in space group P-3m1.", "At its size, the gap in r²SCAN is typically 20 to 40% too narrow, by our tests, and can be under half the real one."]}, "run_times": {"this_property": ["Our DFT code, r²SCAN DFPT permittivity and Born charges with their ground state (12 atoms, 5×5×5 k-mesh, further k-points of its own for the field's response): 22 s on 16 vCPUs (AMD EPYC).", "Our DFT code, RPA@r²SCAN dielectric matrix at one q-point with its ground state (12 atoms, 4 k-points, 1,159 empty bands, 150 eV screening cutoff): 27 s on 16 vCPUs (AMD EPYC).", "Our DFT code, DD-RSH-CAM single point (12 atoms, 4×4×4 k-mesh): 45 s on 16 vCPUs (AMD EPYC).", "Our DFT code, HSE06 single point (12 atoms, 4×4×4 k-mesh): 33 s on 16 vCPUs (AMD EPYC).", "Our DFT code, r²SCAN single point with band energies (12 atoms, 4×4×4 k-mesh, bands at 4 k-points): 11 s on 4 vCPUs (AMD EPYC).", "Our DFT code, r²SCAN DFPT Γ-point phonons, permittivity and Born charges with their ground state (12 atoms, 5×5×5 k-mesh, further k-points of its own for the field's response): 56 s on 16 vCPUs (AMD EPYC).", "pydefect, finite-size charge corrections, 6 runs: 2 to 3 s each on 4 vCPUs (AMD EPYC), summing to 15 s.", "Its runs, timed or not, include those on the perfect crystal, and the semilocal search for the defect's structures."]}}